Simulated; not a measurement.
{"material": "amorphous SiO₂/largely crystalline HfO₂ with an oxide layer of 75% Ti and 25% Nb", "family": "dipole layers between amorphous silica and largely crystalline hafnia", "design": {"dopant": "Ti", "codopant": "Nb", "share": 25}, "added_cations_1e14_per_cm2": {"Nb": 1.81, "Ti": 5.44}, "method": "Learned potentials made this structure. NEP89 quenched the two films, and PET-MAD relaxed them, and then, with every mass set to 25 u, melted the middle of the stack at 5000 K, held it at 3200 K for 4.5 ps, cooled it to 1400 K in 9 ps and then to 100 K, and relaxed it. r²SCAN at 500 eV (PAW, Γ point, dipole correction) then relaxed it for up to 12 steps, towards 0.12 eV/Å. Atoms tagged 0 stayed where the potentials put them, and those tagged 2 moved as one body. The undoped stacks' and crystalline oxides' values were calculated beforehand in the DFT code, with the same PAW files. A threshold shift is the vacuum step of a blank, which is the same stack with a layer of HfO₂, less this stack's.", "check_against_measurements": "This method missed its check: for six elements, differences between mean shifts were 0.32 V off, where 0.25 was allowed and predicting no change gives 0.44. That supports a large change's direction, and not its size. The other quantities are unchecked. No measured shift was compared for Nb. Measured with Ti alone, in other stacks: about +0.25 V for 1 nm of its oxide (Maeng et al., Applied Physics Letters 96, 082905, 2010).", "limits": "There is no silicon channel, gate metal or fixed charge, and the layer was put at the interface by hand. The potentials have no explicit long-range electrostatics. PET-MAD's energies favour large dipoles more than r²SCAN's do, so it probably exaggerates differences between layers. The slab's free faces can set its gap. The melt's height is fixed by an assumed volume for each oxide, which the added thickness mostly repeats.", "note": "This is one small glass. Its step scatters from glass to glass by 0.6 to 1.2 V, depending on the layer, so only the mean of many is a prediction. A state's shares are as the DFT code divides it among the atoms, and another division would give other shares.", "zero_of_the_shifts": "The blank only adds HfO₂ to HfO₂, which should shift nothing, yet its vacuum step lies 0.26 ± 0.05 V from that of the stack with no layer, for an unknown cause. So the zero of these shifts is unsure by about that much, and those from the blank were mostly more negative than the measured ones. This layer's mean shift is negative from the blank and positive from the stack with no layer, so the calculation doesn't show which way it moves a threshold.", "threshold_shift_of_all_cells_V": {"mean": -0.107, "standard_error": 0.066, "cells": 125, "mean_from_the_stack_with_no_layer": 0.155}, "r2SCAN": {"vacuum_step_hafnia_less_silica_eV": -1.407, "slab_gap_eV": 3.05, "highest_filled_state_shares": {"Si": 0.0, "O": 0.95, "Hf": 0.04, "Ti": 0.01, "Nb": 0.0}, "lowest_empty_state_shares": {"Si": 0.01, "O": 0.19, "Hf": 0.02, "Ti": 0.77, "Nb": 0.02}, "threshold_shift_V": -0.22, "largest_force_left_eV_per_angstrom": 0.08, "dopants": {"Nb": {"effective_coordination_number": 5.38, "oxygen_bond_angstrom": 1.972, "share_of_its_oxygens_on_Si": 0.23, "share_of_its_oxygens_on_Hf": 0.77}, "Ti": {"effective_coordination_number": 4.51, "oxygen_bond_angstrom": 1.881, "share_of_its_oxygens_on_Si": 0.19, "share_of_its_oxygens_on_Hf": 0.78}}, "Si_O_Si_bridges": 44, "oxygens_on_one_Si": 8, "O_O_bonds": 0}, "structure_from_the_learned_potentials": {"cell_angstrom": [10.5, 10.5, 29.0], "elements": "Si Si O O Si O O Si O Si Si Si O O O O Si Si O O O O Si O O O O O Si O Si O O O O O Si O Si O Si O O O O O O O O O Si O Si Si Si Si O Si O O O O O Si Si O O O O O O Si O O O O O O Hf O O O O O Hf O O Hf O Hf O O Hf O O O Hf Hf O Hf Hf O O Hf O O O O Hf Hf O Hf Hf Hf O O O O Hf O O O O O O O Hf O Hf Hf O O Hf O O O O Hf Hf Hf O Hf O O O O O O Ti Nb Ti Nb O O O O Ti O O O O O O O Ti O O Ti Ti", "tags": "1001111011100101110100101010010110101001110001111110100011100001001110101122122121122222211111211212222112122221212111122211111121222121212111221111111111111111111111111", "positions_angstrom": [[6.216, 3.674, 13.459], [10.06, 7.42, 6.264], [2.42, 7.739, 7.402], [3.603, 8.118, 9.72], [9.475, 2.56, 10.109], [0.187, 3.288, 9.255], [6.258, 5.37, 10.272], [6.4, 3.985, 6.81], [6.871, 2.545, 12.49], [2.783, 1.646, 11.847], [8.923, 8.321, 13.205], [7.18, 6.887, 5.957], [9.618, 8.591, 7.316], [4.383, 1.826, 11.641], [2.889, 2.609, 8.326], [0.709, 9.507, 9.914], [0.424, 3.301, 12.419], [7.615, 4.799, 9.576], [6.654, 5.325, 5.868], [2.824, 0.145, 16.139], [2.307, 5.9, 5.606], [6.117, 7.909, 5.227], [4.867, 5.09, 11.082], [0.992, 3.598, 6.8], [4.064, 4.196, 9.997], [8.722, 7.001, 5.398], [0.32, 7.088, 10.771], [6.251, 1.048, 8.374], [8.091, 9.01, 7.68], [5.11, 4.384, 12.504], [3.432, 8.661, 8.252], [2.231, 0.95, 10.497], [2.514, 0.715, 13.161], [0.709, 1.144, 8.248], [8.183, 3.504, 10.337], [4.889, 4.062, 7.38], [9.684, 6.078, 11.314], [2.571, 5.163, 8.081], [4.986, 8.916, 5.852], [2.178, 8.443, 11.917], [1.602, 0.175, 9.225], [10.152, 9.08, 12.398], [0.806, 8.001, 5.36], [0.138, 6.085, 7.024], [6.625, 2.439, 6.229], [1.872, 6.169, 18.476], [8.774, 1.262, 9.436], [2.831, 3.078, 15.436], [10.082, 2.189, 11.565], [8.74, 5.902, 9.988], [3.595, 7.919, 11.299], [2.778, 10.134, 8.245], [0.689, 8.577, 11.241], [1.266, 2.675, 8.135], [3.678, 4.028, 8.446], [6.469, 0.862, 6.749], [3.979, 6.376, 11.501], [5.868, 1.352, 12.038], [0.251, 9.648, 17.7], [7.447, 4.266, 8.009], [7.717, 10.283, 6.693], [4.834, 8.659, 7.458], [3.55, 8.438, 5.165], [7.346, 0.503, 9.479], [1.484, 5.181, 6.855], [7.299, 7.582, 7.443], [0.213, 3.103, 13.997], [7.75, 9.459, 9.181], [7.184, 4.754, 14.124], [5.354, 0.035, 5.824], [6.592, 0.537, 10.883], [2.321, 7.546, 5.787], [6.671, 7.367, 16.786], [5.59, 9.44, 18.259], [3.752, 4.369, 23.784], [6.197, 7.864, 23.831], [7.932, 0.79, 20.182], [6.517, 6.112, 22.019], [7.634, 0.864, 22.299], [8.198, 10.089, 17.841], [3.796, 6.109, 21.823], [7.465, 8.984, 12.948], [2.621, 7.924, 20.183], [9.05, 9.611, 21.822], [7.634, 4.363, 22.305], [9.004, 7.864, 23.78], [3.75, 0.865, 23.774], [2.385, 7.861, 22.301], [6.192, 0.859, 23.824], [6.259, 5.859, 15.507], [5.068, 0.669, 19.957], [3.297, 2.035, 17.884], [9.267, 9.693, 19.463], [1.051, 5.026, 16.031], [8.998, 0.866, 23.776], [5.804, 7.152, 14.025], [2.74, 5.87, 16.605], [10.298, 6.112, 23.408], [5.76, 5.667, 19.254], [2.385, 4.363, 22.305], [5.05, 9.61, 23.403], [6.516, 2.614, 22.017], [1.27, 9.612, 22.021], [3.708, 6.091, 19.587], [0.428, 10.256, 15.031], [6.196, 4.359, 23.835], [8.075, 5.936, 18.337], [9.044, 2.617, 21.823], [5.047, 6.11, 23.411], [2.382, 0.864, 22.304], [3.795, 2.62, 21.825], [9.436, 5.922, 19.76], [7.637, 7.861, 22.305], [3.826, 2.574, 19.739], [1.266, 6.111, 22.014], [10.467, 0.916, 19.508], [7.983, 4.31, 20.261], [10.297, 7.811, 19.509], [9.404, 2.622, 19.755], [9.002, 4.369, 23.781], [3.798, 9.609, 21.818], [1.265, 2.612, 22.014], [2.472, 1.058, 20.122], [7.762, 8.058, 19.96], [2.908, 4.323, 20.269], [6.382, 4.298, 16.83], [4.488, 3.216, 16.543], [5.806, 9.682, 15.474], [10.297, 9.611, 23.41], [1.637, 0.866, 18.122], [0.947, 7.86, 23.831], [0.941, 0.864, 23.832], [5.047, 2.612, 23.41], [10.458, 4.276, 19.545], [0.945, 4.36, 23.831], [4.37, 5.3, 15.478], [3.754, 7.863, 23.773], [1.522, 8.114, 18.432], [10.296, 2.612, 23.408], [4.104, 9.026, 16.641], [5.703, 2.909, 19.036], [6.607, 0.874, 18.59], [6.521, 9.61, 22.011], [9.044, 6.114, 21.822], [8.079, 2.624, 18.263], [10.403, 4.749, 11.881], [5.098, 7.88, 20.13], [5.755, 1.452, 16.796], [6.438, 0.942, 15.158], [6.434, 7.398, 18.659], [2.234, 10.079, 14.536], [5.646, 8.882, 13.582], [4.262, 7.243, 17.757], [8.934, 6.811, 12.579], [3.66, 8.853, 14.51], [3.748, 4.581, 17.878], [6.99, 4.194, 18.557], [5.738, 0.461, 13.389], [4.727, 8.87, 11.936], [2.007, 3.059, 12.049], [0.602, 2.157, 17.022], [8.208, 0.662, 15.322], [2.222, 7.883, 16.478], [9.078, 8.452, 14.849], [4.242, 9.483, 19.868], [5.591, 2.749, 14.683], [2.982, 9.644, 18.387], [9.446, 9.9, 15.943], [1.073, 3.274, 15.618]]}, "structure_after_r2SCAN": {"cell_angstrom": [10.5, 10.5, 29.0], "elements": "Si Si O O Si O O Si O Si Si Si O O O O Si Si O O O O Si O O O O O Si O Si O O O O O Si O Si O Si O O O O O O O O O Si O Si Si Si Si O Si O O O O O Si Si O O O O O O Si O O O O O O Hf O O O O O Hf O O Hf O Hf O O Hf O O O Hf Hf O Hf Hf O O Hf O O O O Hf Hf O Hf Hf Hf O O O O Hf O O O O O O O Hf O Hf Hf O O Hf O O O O Hf Hf Hf O Hf O O O O O O Ti Nb Ti Nb O O O O Ti O O O O O O O Ti O O Ti Ti", "tags": "1001111011100101110100101010010110101001110001111110100011100001001110101122122121122222211111211212222112122221212111122211111121222121212111221111111111111111111111111", "positions_angstrom": [[6.386, 3.645, 13.345], [10.06, 7.42, 6.264], [2.42, 7.739, 7.402], [3.629, 8.059, 9.69], [9.488, 2.57, 10.128], [0.199, 3.286, 9.261], [6.3, 5.409, 10.236], [6.4, 3.985, 6.81], [6.955, 2.488, 12.364], [2.83, 1.654, 11.814], [9.06, 8.355, 13.172], [7.18, 6.887, 5.957], [9.618, 8.591, 7.316], [4.424, 1.835, 11.588], [2.889, 2.609, 8.326], [0.758, 9.479, 9.896], [0.489, 3.31, 12.409], [7.659, 4.828, 9.56], [6.654, 5.325, 5.868], [3.092, 0.131, 16.071], [2.307, 5.9, 5.606], [6.117, 7.909, 5.227], [4.93, 5.083, 11.057], [0.992, 3.598, 6.8], [4.102, 4.199, 9.983], [8.722, 7.001, 5.398], [0.42, 7.068, 10.767], [6.251, 1.048, 8.374], [8.091, 9.01, 7.68], [5.231, 4.36, 12.46], [3.432, 8.661, 8.252], [2.24, 0.948, 10.49], [2.612, 0.724, 13.133], [0.709, 1.144, 8.248], [8.219, 3.543, 10.338], [4.889, 4.062, 7.38], [9.753, 6.086, 11.295], [2.571, 5.163, 8.081], [4.986, 8.916, 5.852], [2.288, 8.444, 11.902], [1.607, 0.178, 9.22], [10.295, 9.089, 12.384], [0.806, 8.001, 5.36], [0.138, 6.085, 7.024], [6.625, 2.439, 6.229], [2.237, 6.14, 18.368], [8.767, 1.278, 9.462], [3.096, 3.099, 15.368], [10.108, 2.206, 11.581], [8.801, 5.92, 9.97], [3.686, 7.893, 11.27], [2.778, 10.134, 8.245], [0.799, 8.557, 11.223], [1.266, 2.675, 8.135], [3.678, 4.028, 8.446], [6.469, 0.862, 6.749], [4.031, 6.348, 11.515], [5.893, 1.326, 11.988], [0.607, 9.612, 17.667], [7.447, 4.266, 8.009], [7.717, 10.283, 6.693], [4.834, 8.659, 7.458], [3.55, 8.438, 5.165], [7.354, 0.494, 9.47], [1.484, 5.181, 6.855], [7.299, 7.582, 7.443], [0.369, 3.107, 13.996], [7.773, 9.455, 9.179], [7.419, 4.699, 13.947], [5.354, 0.035, 5.824], [6.568, 0.458, 10.849], [2.321, 7.546, 5.787], [7.037, 7.317, 16.655], [5.963, 9.401, 18.156], [4.16, 4.321, 23.668], [6.605, 7.815, 23.716], [8.302, 0.741, 20.057], [6.925, 6.063, 21.904], [8.042, 0.815, 22.184], [8.571, 10.053, 17.714], [4.204, 6.06, 21.708], [7.642, 9.089, 12.897], [3.018, 7.884, 20.07], [9.459, 9.563, 21.707], [8.042, 4.314, 22.19], [9.413, 7.816, 23.665], [4.159, 0.816, 23.659], [2.793, 7.812, 22.186], [6.6, 0.811, 23.709], [6.572, 5.828, 15.363], [5.452, 0.639, 19.847], [3.625, 2.03, 17.791], [9.653, 9.651, 19.361], [1.321, 5.025, 15.967], [9.406, 0.817, 23.66], [6.063, 7.135, 13.909], [3.044, 5.841, 16.476], [10.707, 6.063, 23.293], [6.131, 5.628, 19.108], [2.794, 4.314, 22.19], [5.458, 9.561, 23.287], [6.924, 2.565, 21.902], [1.679, 9.564, 21.906], [4.085, 6.035, 19.456], [0.663, 10.206, 15.026], [6.604, 4.31, 23.719], [8.453, 5.884, 18.205], [9.452, 2.568, 21.708], [5.456, 6.062, 23.295], [2.79, 0.815, 22.188], [4.203, 2.571, 21.709], [9.808, 5.874, 19.643], [8.045, 7.813, 22.189], [4.215, 2.5, 19.642], [1.674, 6.063, 21.899], [10.832, 0.884, 19.437], [8.358, 4.264, 20.131], [10.671, 7.757, 19.432], [9.769, 2.589, 19.626], [9.411, 4.321, 23.665], [4.206, 9.561, 21.703], [1.673, 2.564, 21.898], [2.855, 0.998, 20.02], [8.141, 8.021, 19.822], [3.321, 4.268, 20.152], [6.716, 4.266, 16.694], [4.792, 3.197, 16.452], [6.099, 9.633, 15.381], [10.706, 9.562, 23.295], [1.978, 0.842, 18.027], [1.355, 7.811, 23.715], [1.349, 0.815, 23.717], [5.455, 2.564, 23.294], [10.833, 4.236, 19.424], [1.354, 4.311, 23.716], [4.69, 5.291, 15.357], [4.162, 7.814, 23.658], [1.885, 8.079, 18.348], [10.704, 2.564, 23.292], [4.425, 9.006, 16.546], [6.058, 2.879, 18.89], [6.965, 0.857, 18.48], [6.929, 9.562, 21.896], [9.452, 6.065, 21.707], [8.435, 2.577, 18.132], [10.453, 4.756, 11.887], [5.484, 7.824, 20.011], [6.047, 1.399, 16.7], [6.678, 0.905, 15.054], [6.812, 7.361, 18.52], [2.439, 10.056, 14.5], [5.816, 8.858, 13.478], [4.625, 7.231, 17.628], [9.013, 6.847, 12.55], [3.916, 8.857, 14.432], [4.101, 4.598, 17.745], [7.365, 4.17, 18.4], [5.785, 0.451, 13.35], [4.864, 8.822, 11.846], [2.062, 3.07, 12.002], [0.913, 2.164, 16.996], [8.453, 0.649, 15.204], [2.548, 7.857, 16.38], [9.245, 8.448, 14.81], [4.626, 9.425, 19.753], [5.832, 2.728, 14.604], [3.349, 9.613, 18.29], [9.635, 9.887, 15.902], [1.333, 3.275, 15.568]]}, "run_times": ["melt and quench of 2 cells with the learned potential PET-MAD, 64 runs (169 atoms): 2,472 to 5,498 s each on 4 vCPUs (AMD EPYC, Intel Xeon).", "r²SCAN relaxation, 127 runs (169 atoms): 113 to 826 s each on 16 vCPUs (AMD EPYC, Intel Xeon).", "HSE06 single point, 4 runs (169 atoms): 507 to 950 s each on 16 vCPUs (AMD EPYC, Intel Xeon)."]}